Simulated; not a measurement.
{"formula": "Ca2LaVN4", "space_group": "Pmn2_1", "property": "infrared spectrum", "method": {"name": "r²SCAN, from the harmonic vibrations at Γ and the Born charges", "program": "dft", "known_error": "In our tests of r²SCAN on 200 measured infrared and Raman lines of 41 crystals, half of the frequencies were within 1.6% and nine in ten within 7%, soft ones worst, but no intensity was compared with a measurement."}, "notes": ["By symmetry, the optical modes are 10A2, seen in Raman spectra alone; and 13A1 + 9B1 + 13B2, seen in both Raman and infrared spectra.", "Only a few kinds of bond are examined in naming a mode's motion, so it may also stretch others.", "The lines are at their harmonic, transverse frequencies. Stability away from Γ wasn't calculated. Intensities are areas, averaged over directions and for a mole of the formula as it's written. A relative one has the largest as 100, and is null where symmetry forbids the line. Brackets give the direction of the field that is absorbed. Only the main shares of the kinetic energy are given.", "The remaining notes are on the crystal's structure and ground state.", "The gap in r²SCAN is typically 20 to 30% too narrow, by our tests."], "caution": "Some of these results are doubtful; see the notes after them.", "values": {"infrared_active_lines": 35, "strongest_line_cm-1": 596, "its_intensity_km_per_mol": 3169, "total_intensity_km_per_mol": 10408, "highest_polar_longitudinal_frequency_cm-1": 810, "lines": [{"frequency_cm-1": 56, "symmetry": "A2", "relative_intensity": null, "raman_active": true, "kinetic_energy": "La 64%, N 17%"}, {"frequency_cm-1": 102, "symmetry": "A1 (∥ c)", "relative_intensity": 0, "raman_active": true, "kinetic_energy": "La 82%"}, {"frequency_cm-1": 103, "symmetry": "B2 (∥ b)", "relative_intensity": 0, "raman_active": true, "kinetic_energy": "La 94%"}, {"frequency_cm-1": 113, "symmetry": "A2", "relative_intensity": null, "raman_active": true, "kinetic_energy": "Ca 62%, N 24%"}, {"frequency_cm-1": 127, "symmetry": "B1 (∥ a)", "relative_intensity": 0, "raman_active": true, "kinetic_energy": "Ca 40%, La 36%, N 20%"}, {"frequency_cm-1": 149, "symmetry": "A1 (∥ c)", "relative_intensity": 7, "raman_active": true, "kinetic_energy": "La 53%, N 19%"}, {"frequency_cm-1": 167, "symmetry": "B2 (∥ b)", "relative_intensity": 0, "raman_active": true, "kinetic_energy": "V 34%, N 33%, La 21%", "motion": "shifts VN₄ groups"}, {"frequency_cm-1": 170, "symmetry": "A2", "relative_intensity": null, "raman_active": true, "kinetic_energy": "Ca 77%"}, {"frequency_cm-1": 188, "symmetry": "B1 (∥ a)", "relative_intensity": 1, "raman_active": true, "kinetic_energy": "Ca 79%"}, {"frequency_cm-1": 192, "symmetry": "A1 (∥ c)", "relative_intensity": 0, "raman_active": true, "kinetic_energy": "V 34%, N 34%, Ca 31%"}, {"frequency_cm-1": 193, "symmetry": "B2 (∥ b)", "relative_intensity": 0, "raman_active": true, "kinetic_energy": "N 41%, La 23%, V 20%"}, {"frequency_cm-1": 207, "symmetry": "A2", "relative_intensity": null, "raman_active": true, "kinetic_energy": "N 41%, Ca 28%, V 25%"}, {"frequency_cm-1": 217, "symmetry": "A1 (∥ c)", "relative_intensity": 17, "raman_active": true, "kinetic_energy": "Ca 67%, N 17%"}, {"frequency_cm-1": 222, "symmetry": "B1 (∥ a)", "relative_intensity": 5, "raman_active": true, "kinetic_energy": "Ca 88%"}, {"frequency_cm-1": 232, "symmetry": "B2 (∥ b)", "relative_intensity": 0, "raman_active": true, "kinetic_energy": "Ca 88%"}, {"frequency_cm-1": 239, "symmetry": "B1 (∥ a)", "relative_intensity": 25, "raman_active": true, "kinetic_energy": "N 53%, Ca 24%, V 17%"}, {"frequency_cm-1": 240, "symmetry": "A2", "relative_intensity": null, "raman_active": true, "kinetic_energy": "Ca 82%"}, {"frequency_cm-1": 264, "symmetry": "B2 (∥ b)", "relative_intensity": 9, "raman_active": true, "kinetic_energy": "Ca 67%, N 20%"}, {"frequency_cm-1": 276, "symmetry": "A1 (∥ c)", "relative_intensity": 5, "raman_active": true, "kinetic_energy": "Ca 72%, N 20%"}, {"frequency_cm-1": 282, "symmetry": "A1 (∥ c)", "relative_intensity": 8, "raman_active": true, "kinetic_energy": "Ca 62%, N 16%"}, {"frequency_cm-1": 292, "symmetry": "B2 (∥ b)", "relative_intensity": 0, "raman_active": true, "kinetic_energy": "N 62%, Ca 22%"}, {"frequency_cm-1": 308, "symmetry": "A2", "relative_intensity": null, "raman_active": true, "kinetic_energy": "N 80%, V 16%", "motion": "turns VN₄ groups"}, {"frequency_cm-1": 320, "symmetry": "B2 (∥ b)", "relative_intensity": 11, "raman_active": true, "kinetic_energy": "Ca 58%, V 21%, N 20%"}, {"frequency_cm-1": 324, "symmetry": "B1 (∥ a)", "relative_intensity": 0, "raman_active": true, "kinetic_energy": "N 68%, Ca 25%"}, {"frequency_cm-1": 325, "symmetry": "A1 (∥ c)", "relative_intensity": 0, "raman_active": true, "kinetic_energy": "N 70%"}, {"frequency_cm-1": 333, "symmetry": "A2", "relative_intensity": null, "raman_active": true, "kinetic_energy": "N 65%, Ca 28%"}, {"frequency_cm-1": 358, "symmetry": "B1 (∥ a)", "relative_intensity": 1, "raman_active": true, "kinetic_energy": "N 89%", "motion": "turns VN₄ groups"}, {"frequency_cm-1": 408, "symmetry": "A1 (∥ c)", "relative_intensity": 0, "raman_active": true, "kinetic_energy": "N 90%", "motion": "bends VN₄ groups"}, {"frequency_cm-1": 417, "symmetry": "B1 (∥ a)", "relative_intensity": 1, "raman_active": true, "kinetic_energy": "N 82%", "motion": "bends VN₄ groups"}, {"frequency_cm-1": 423, "symmetry": "A1 (∥ c)", "relative_intensity": 5, "raman_active": true, "kinetic_energy": "N 76%, V 19%", "motion": "bends VN₄ groups"}, {"frequency_cm-1": 425, "symmetry": "A2", "relative_intensity": null, "raman_active": true, "kinetic_energy": "N 89%", "motion": "bends VN₄ groups"}, {"frequency_cm-1": 449, "symmetry": "B2 (∥ b)", "relative_intensity": 0, "raman_active": true, "kinetic_energy": "N 70%, V 27%", "motion": "bends VN₄ groups"}, {"frequency_cm-1": 478, "symmetry": "B2 (∥ b)", "relative_intensity": 15, "raman_active": true, "kinetic_energy": "N 87%", "motion": "bends VN₄ groups"}, {"frequency_cm-1": 504, "symmetry": "B2 (∥ b)", "relative_intensity": 1, "raman_active": true, "kinetic_energy": "N 96%", "motion": "bends VN₄ groups"}, {"frequency_cm-1": 530, "symmetry": "A1 (∥ c)", "relative_intensity": 3, "raman_active": true, "kinetic_energy": "N 97%", "motion": "bends VN₄ groups"}, {"frequency_cm-1": 537, "symmetry": "A2", "relative_intensity": null, "raman_active": true, "kinetic_energy": "N 93%", "motion": "bends VN₄ groups"}, {"frequency_cm-1": 539, "symmetry": "B1 (∥ a)", "relative_intensity": 0, "raman_active": true, "kinetic_energy": "N 93%", "motion": "bends VN₄ groups"}, {"frequency_cm-1": 596, "symmetry": "B1 (∥ a)", "relative_intensity": 100, "raman_active": true, "kinetic_energy": "N 63%, V 36%", "motion": "stretches V–N antisymmetrically"}, {"frequency_cm-1": 606, "symmetry": "A1 (∥ c)", "relative_intensity": 0, "raman_active": true, "kinetic_energy": "N 65%, V 34%", "motion": "stretches V–N antisymmetrically"}, {"frequency_cm-1": 642, "symmetry": "A1 (∥ c)", "relative_intensity": 56, "raman_active": true, "kinetic_energy": "N 73%, V 27%", "motion": "stretches V–N antisymmetrically"}, {"frequency_cm-1": 655, "symmetry": "B2 (∥ b)", "relative_intensity": 40, "raman_active": true, "kinetic_energy": "N 73%, V 26%", "motion": "stretches V–N antisymmetrically"}, {"frequency_cm-1": 659, "symmetry": "A2", "relative_intensity": null, "raman_active": true, "kinetic_energy": "N 69%, V 30%", "motion": "stretches V–N antisymmetrically"}, {"frequency_cm-1": 692, "symmetry": "B2 (∥ b)", "relative_intensity": 7, "raman_active": true, "kinetic_energy": "N 77%, V 23%", "motion": "stretches V–N antisymmetrically"}, {"frequency_cm-1": 791, "symmetry": "A1 (∥ c)", "relative_intensity": 5, "raman_active": true, "kinetic_energy": "N 97%", "motion": "stretches V–N symmetrically"}, {"frequency_cm-1": 793, "symmetry": "B2 (∥ b)", "relative_intensity": 0, "raman_active": true, "kinetic_energy": "N 96%", "motion": "stretches V–N symmetrically"}]}, "structure": {"cell": {"a": 7.384, "b": 6.689, "c": 5.369}, "sites": [["Ca", "4b", 0.2435, 0.1618, 0], ["La", "2a", 0, 0.3708, 0.498], ["V", "2a", 0, 0.6851, 0.0347], ["N", "2a", 0, 0.4117, 0.979], ["N", "2a", 0, 0.6952, 0.3654], ["N", "4b", 0.2119, 0.8107, 0.9446]], "relaxed_in": "r²SCAN", "starting_structure": "a calculated one from the Alexandria database"}, "ground_state": {"method": "r²SCAN", "program": "dft", "energy_above_hull_meV_per_atom": 54, "magnetic_order": "none"}, "notes_on_the_results": {"notes": ["The Born charges, as means over directions and each element's atoms, are 2.34 for Ca, 3.92 for La, 3.21 for V and −2.95 for N. A line's dipole needn't follow from the mean Born charges, since their principal values run from 2.87 to 4.63 for La, from 2.41 to 4.11 for V and from −5.06 to −1.72 for N.", "The stiffness against its softest strain is too small, or too uncertain, to tell whether the structure is mechanically stable."]}, "run_times": {"this_property": ["r²SCAN DFPT Γ-point phonons, permittivity and Born charges with their ground state (16 atoms, 72 k-points, further k-points of its own for the field's response): 36 s on 16 vCPUs (AMD EPYC)."]}}